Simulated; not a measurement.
{"series": "Al(C2H5)2*, on the clean faces of conductors", "what_changes": "the face", "about": "These values are gathered from the members' own records, and the series may have further members that aren't given here. A pair of members is compared in the methods that have both. The methods disagree on it if two put it in opposite orders, each by more than any stated margin, and it's otherwise too close to tell if one is within that margin. Signs are counted likewise. A percentage is null where the mean size is within the margin. Agreement between methods doesn't show that they're right.", "quantities": [{"quantity": "the energy of Al(solid) + 4 CH4(g) → Al(C2H5)2* + 3 H2(g), in eV", "methods_and_checks": ["Plane-wave PAW DFT. rev-vdW-DF2 made the structures and vibrations, from starts that learned potentials proposed, and r²SCAN+rVV10, optB88-vdW and RPBE are single points on those structures. optB88-vdW is close kin to rev-vdW-DF2, so their agreement shows little, and RPBE has no dispersion, so it binds large fragments too weakly. A star marks what is adsorbed. Each fragment is alone in its cell on a clean face, where a film that grows is crowded and rough. Energies are electronic, with no zero-point energy unless they say so. Against 9 binding energies of H, O and small molecules on Ru, Rh and Ir, derived from measurements, the mean absolute error was 0.33 eV (29% of the mean size) in rev-vdW-DF2, 0.49 (43%) in r²SCAN+rVV10, 0.33 (29%) in optB88-vdW and 0.29 (25%) in RPBE. In rev-vdW-DF2, all of them were too strong. RPBE's error is mostly that of NH₃ and two alkanes, which it binds too weakly or not at all. In rev-vdW-DF2, 7 differences between them of over 0.2 eV (0.61 on average) were 25% off, and 100% had the right sign. So rev-vdW-DF2 missed our pass mark (0.2 eV and 25%, with differences under 50% off and 85% right in sign). Trends between faces are barely tested. No measured case had a halogen, a precursor or a large ligand, or was on Mo or a compound. In all 26 whole reactions that were checked against tabulated enthalpies (of metal halides, carbonyls and RuO₄), all four methods put the way from the gaseous precursor to the film too far uphill, by a mean 1.6 to 1.9 eV a molecule (47% to 57% of the mean size). Their spread doesn't show this error, and how it's shared among the steps is unknown."], "members": [{"member": "Al₃Sc(111)", "rev-vdW-DF2": 1.71, "r²SCAN+rVV10": 1.96, "optB88-vdW": 1.52, "RPBE": 2.85}, {"member": "Al₃Ta(110)", "rev-vdW-DF2": 2.11, "r²SCAN+rVV10": 2.38, "optB88-vdW": 1.96, "RPBE": 3.19}, {"member": "CoAl(110)", "rev-vdW-DF2": 1.19, "r²SCAN+rVV10": 1.25, "optB88-vdW": 1.09, "RPBE": 2.51}, {"member": "IrAl(110)", "rev-vdW-DF2": 0.85, "r²SCAN+rVV10": 0.84, "optB88-vdW": 0.76, "RPBE": 2.18}, {"member": "NiAl(100)", "rev-vdW-DF2": 1.42, "r²SCAN+rVV10": 1.63, "optB88-vdW": 1.25, "RPBE": 2.52}, {"member": "NiAl(110)", "rev-vdW-DF2": 1.61, "r²SCAN+rVV10": 1.78, "optB88-vdW": 1.43, "RPBE": 2.72}, {"member": "Ni₂Al₃(10-11)", "rev-vdW-DF2": 1.8, "r²SCAN+rVV10": 1.97, "optB88-vdW": 1.63, "RPBE": 2.89}, {"member": "RhAl(110)", "rev-vdW-DF2": 1.27, "r²SCAN+rVV10": 1.35, "optB88-vdW": 1.16, "RPBE": 2.57}, {"member": "RuAl(100)", "rev-vdW-DF2": 2.26, "r²SCAN+rVV10": 2.51, "optB88-vdW": 2.09, "RPBE": 3.41}, {"member": "RuAl(110)", "rev-vdW-DF2": 0.92, "r²SCAN+rVV10": 1.0, "optB88-vdW": 0.81, "RPBE": 2.27}, {"member": "η₂-CuAl(001)", "rev-vdW-DF2": 1.87, "r²SCAN+rVV10": 2.1, "optB88-vdW": 1.69, "RPBE": 3.07}, {"member": "θ-CuAl₂(001)", "rev-vdW-DF2": 2.17, "r²SCAN+rVV10": 2.36, "optB88-vdW": 2.03, "RPBE": 3.3}, {"member": "θ-CuAl₂(101)", "rev-vdW-DF2": 1.99, "r²SCAN+rVV10": 2.2, "optB88-vdW": 1.76, "RPBE": 3.03}], "agreement": {"margin": 0.05, "all methods but RPBE": {"on_each_member's_sign": {"agree": 13, "disagree": 0}, "on_each_pair's_order": {"agree": 75, "disagree": 0, "too_close_to_tell": 3}}, "all methods": {"on_each_member's_sign": {"agree": 13, "disagree": 0}, "on_each_pair's_order": {"agree": 72, "disagree": 0, "too_close_to_tell": 6}}, "r²SCAN+rVV10 against rev-vdW-DF2": {"on_each_member's_sign": {"agree": 13, "disagree": 0}, "on_each_pair's_order": {"agree": 76, "disagree": 0, "too_close_to_tell": 2}, "mean_difference": 0.166, "mean_absolute_difference_as_percent_of_the_mean_size": 10.3, "mean_absolute_difference_in_changes_between_members_as_percent_of_their_mean_size": 17.9}, "optB88-vdW against rev-vdW-DF2": {"on_each_member's_sign": {"agree": 13, "disagree": 0}, "on_each_pair's_order": {"agree": 77, "disagree": 0, "too_close_to_tell": 1}, "mean_difference": -0.153, "mean_absolute_difference_as_percent_of_the_mean_size": 9.4, "mean_absolute_difference_in_changes_between_members_as_percent_of_their_mean_size": 8.6}, "RPBE against rev-vdW-DF2": {"on_each_member's_sign": {"agree": 13, "disagree": 0}, "on_each_pair's_order": {"agree": 74, "disagree": 0, "too_close_to_tell": 4}, "mean_difference": 1.18, "mean_absolute_difference_as_percent_of_the_mean_size": 72.5, "mean_absolute_difference_in_changes_between_members_as_percent_of_their_mean_size": 22.3}}}]}